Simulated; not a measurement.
{"formula": "Co4Rh5", "space_group": "I4/mmm", "property": "electric field gradients and quadrupole couplings", "method": {"name": "r²SCAN", "program": "dft", "known_error": "In our tests on 74 crystals, none a known magnet or with a U, 83 quadrupole couplings lay typically 10% from the measured ones, but small ones can be far off, and in four salts with nearly degenerate d orbitals Fe's Mössbauer splittings were mostly 1.6 to 3 times too large."}, "notes": ["The gradients are for atoms at rest. Vzz is the tensor's principal value of largest size. A coupling is the size of eQVzz/h, for the isotope's tabulated quadrupole moment Q (Stone, IAEA, INDC(NDS)-0833, 2021). A site's number counts its element's sites in the structure's order.", "The gradients are those of the magnetic state, whose order, uneven filling of the orbitals or slight distortion can give a site a gradient or an asymmetry that the structure's symmetry forbids. Where it makes a site's atoms differ, the largest is given. An NQR line leaves out the hyperfine field of that order, which would split it.", "The remaining notes are on the crystal's structure and ground state.", "r²SCAN puts the magnetic metals Cr, Fe and Co too low in energy beside many of their compounds, so one that has been made can seem unstable, most of all where that element is among its competing phases.", "r²SCAN can give a metal moments that are too large, or that the real one lacks, and can choose the wrong order."], "caution": "Some of these results are doubtful; see the notes after them.", "structure": {"cell": {"a": 7.869, "c": 3.723}, "sites": [["Co", "8i", 0.3408, 0, 0], ["Rh", "2a", 0, 0, 0], ["Rh", "8h", 0.3303, 0.3303, 0]], "relaxed_in": "r²SCAN", "starting_structure": "a calculated one from the Alexandria database"}, "values": {"sites": {"Co": {"Vzz_1e21_V_per_m2": 0.44, "asymmetry": 0.51, "Vzz_axis": "at right angles to c (along its bonds to Co and Rh)", "isotope": "59Co", "quadrupole_coupling_size_MHz": 4.43, "highest_NQR_line_MHz": 0.924}, "Rh1": {"Vzz_1e21_V_per_m2": null}, "Rh2": {"Vzz_1e21_V_per_m2": -1.91, "asymmetry": 0.32}}}, "ground_state": {"method": "r²SCAN", "program": "dft", "energy_above_hull_meV_per_atom": 70, "magnetic_order": "ferromagnetic"}, "notes_on_the_results": {"notes": ["In 10²¹ V/m², Vzz comes out as −0.15 (asymmetry 0.00) at Rh1. That isn't given as a value, since it changes much with the k-points.", "At Co, a coarser mesh of k-points changes the gradient by 7%.", "By Löwdin's projections, Co's d orbitals hold 7.63 electrons, and dxy + dx²−y² − (dxz + dyz)/2 − dz² is −0.01, with z along the axis of Vzz. These counts move charge from anions to cations, so they compare only between sites with like neighbours, and to about 0.03 electron. A positive imbalance makes Vzz more positive, but uneven p orbitals, which aren't counted, often outweigh it.", "At Rh2, a coarser mesh of k-points may change the gradient by up to a quarter, or by 0.04 × 10²¹ V/m² where it is small.", "The remaining notes are on the crystal's structure and ground state.", "The ground state leaves out spin–orbit coupling, which is strong on Rh, and can change or remove the moments, and with them the order and any gap."]}, "run_times": {"this_property": ["r²SCAN single point with electric field gradients, 2 runs (9 atoms, spin-polarised): 79 s (1,536 k-points) and 3.1 min (3,993 k-points) on 16 vCPUs (Intel Xeon).", "r²SCAN single point (9 atoms, 1,029 k-points, spin-polarised): 41 s on 16 vCPUs (Intel Xeon).", "Together these used 81 vCPU-minutes."]}}